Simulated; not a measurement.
{"title": "Diffusion of Ti through RhAl, by Al vacancies", "series": ["Guests in RhAl, on the Al site", "Ti in intermetallic compounds, on a host atom's site"], "method": "Plane-wave PAW DFT in our DFT code, in a neutral periodic cell of the ideal crystal, of fixed size, at 0 K, with no zero-point energy or spin–orbit coupling. The learned potential PET-OMat-S 1.0 proposed starting structures, and gives none of the values. r²SCAN relaxed them with quicker settings: a 2×2×2 k-mesh, a smearing of 0.2 eV, coarser grids, larger cores for a host's late metals, and plane waves that fade out around 390 eV. r²SCAN's energies are single points at those structures, on a 8×8×8 mesh (interpolated from a coarser one) with that cutoff at 450 eV and a search for lower electronic and magnetic states, and are extrapolated from a smearing of 0.1 eV to none. PBEsol, RPBE and optB86b-vdW gave single points on the coarse mesh, with spin only where r²SCAN has moments and with those structures stretched to each one's own lattice, and take r²SCAN's correction for the mesh.", "search": "The potential found 14 forms and tried 55 paths between them. r²SCAN then made 13 relaxations, screened the saddles that could matter by single points, and made 3 climbing-image elastic bands, from bent starts. No saddle's vibrations were calculated. The search allows one vacancy, within 5.4 Å of the guest, and at most one host atom on a wrong site, so it leaves out clusters of vacancies. This is diffusion through the perfect lattice, while in a real film grain boundaries are often much faster.", "definitions": "The migration barrier is the highest saddle of the lowest path found on which the guest can travel without end, over the defect's lowest form. The pair has to travel as a whole, so the vacancy must also get round the guest, or leave it and come back. A binding energy is positive where the two attract. The activation energies are the highest saddle over the lone guest on its site, with and without the cost of making the vacancy, and hold at low temperature while few guests are paired. But where a vacancy costs less than the binding energy, most guests on these sites are paired in equilibrium, so the one with equilibrium vacancies counts from the pair, and equals the migration barrier. Clusters aren't allowed for. A guest that prefers another sort of site has to pay that difference too. A removed host atom goes to a reservoir at either of two limits. Each is where the host meets that pure element (face-centred cubic Rh; face-centred cubic Al) or, if that comes first, where the other element's vacancies cost nothing. Each method has its own limits, which are named as in r²SCAN. These are outer bounds, which ignore antisites, the host's other compounds and any that the guest would form. A relaxation volume is by how much the defect would swell a free crystal, and directions are on the conventional cell's three axes.", "known_errors": "Against measurements, the main method's activation energies with equilibrium vacancies, taken at a pure element's chemical potential or midway between the two and not at these records' narrower limits, were 51% off on average (2.25 eV, and at worst 101% too high, for Mo in MoSi₂) for 10 cases in TiC, ZrC, NbC, NiAl, MoSi₂, TiSi₂, CoSi₂ and TiN, and 9 were too high. That misses our mark for the values. The other functionals erred alike. The cell's size and the search's limits explain a part. The rest, which wasn't tested, is probably that real samples are off stoichiometry, and diffuse by clusters of defects or along boundaries. So diffusion in a real film may be many decades faster. The barrier wasn't checked apart from the other terms. In tests, a final mesh 1.6 times as dense moved 9 barriers by 0.01 eV on average (0.4% of their size, and 0.03 eV at most), and 21 vacancies' formation energies by 0.03 eV on average (1.4% of their size, and 0.13 eV at most). Cells of twice the size moved 14 barriers by 0.09 eV on average (3.0% of their size, and 0.39 eV at most), and 12 vacancies' formation energies by 0.07 eV on average (2.3% of their size, and 0.29 eV at most). VASP in our DFT code's place moved 7 barriers by 0.01 eV on average (0.3% of their size, and 0.02 eV at most), and 4 vacancies' formation energies by 0.01 eV on average (0.3% of their size, and 0.02 eV at most). The search can miss a lower path or form. Of 53 routes that a test searched again, twice as hard and with other potentials, 4 ended with a saddle or a resting form over 0.1 eV lower, and 2 with one that much higher, by up to 23% of the barrier. Binding energies are less sure in proportion. The denser mesh moved 7 of them by 0.03 eV on average (9% of their size, and 0.06 eV at most), and the larger cells moved 10 by 0.04 eV (10%, and 0.14 eV at most).", "host": {"name": "RhAl", "structure": "CsCl type", "space_group": "Pm-3m (221)", "r²SCAN lattice constants, Å": [2.979, 2.979, 2.979], "r²SCAN bulk modulus, GPa": 213, "supercell": "108 sites, at least 12.64 Å from their images", "formation energy, eV per atom": {"r²SCAN": -1.16, "PBEsol": -1.09, "RPBE": -1.06, "optB86b-vdW": -1.07}, "r²SCAN mean Bader charges, e": {"Rh": -2.15, "Al": 2.15}, "r²SCAN chemical potentials, in eV from the pure elements'": {"Rh-rich (where Al vacancies cost nothing)": {"Rh": -0.2, "Al": -2.13}, "Al-rich (where Rh vacancies cost nothing)": {"Rh": -1.98, "Al": -0.34}}}, "values": {"migration barrier, eV": {"r²SCAN": 2.84, "PBEsol": 2.78, "RPBE": 2.54, "optB86b-vdW": 2.69}, "vacancy's formation energy, eV": {"against pure Al": {"r²SCAN": 2.13, "PBEsol": 2.22, "RPBE": 1.89, "optB86b-vdW": 2.02}, "Rh-rich (where Al vacancies cost nothing)": {"r²SCAN": 0.0, "PBEsol": 0.05, "RPBE": 0.0, "optB86b-vdW": 0.0}, "Al-rich (where Rh vacancies cost nothing)": {"r²SCAN": 1.78, "PBEsol": 1.98, "RPBE": 1.59, "optB86b-vdW": 1.73}}, "activation energy with equilibrium vacancies, eV": {"Rh-rich (where Al vacancies cost nothing)": {"r²SCAN": 2.84, "PBEsol": 2.78, "RPBE": 2.54, "optB86b-vdW": 2.69}, "Al-rich (where Rh vacancies cost nothing)": {"r²SCAN": 4.53, "PBEsol": 4.67, "RPBE": 4.05, "optB86b-vdW": 4.34}}, "binding energy of the lowest pair, eV": {"r²SCAN": 0.09, "PBEsol": 0.09, "RPBE": 0.07, "optB86b-vdW": 0.08}, "activation energy at a fixed concentration of vacancies, eV": {"r²SCAN": 2.75, "PBEsol": 2.69, "RPBE": 2.47, "optB86b-vdW": 2.61}, "r²SCAN binding energy of a pair 5.16 Å apart, eV": 0.09, "the path's highest hop that moves the guest": {"in which": "the guest moves 2.82 Å", "its top over the lowest pair, eV": {"r²SCAN": 2.84, "PBEsol": 2.78, "RPBE": 2.54, "optB86b-vdW": 2.69}}, "directions": "That barrier is for travel in all three dimensions.", "agreement": "r²SCAN, PBEsol, RPBE and optB86b-vdW put the migration barrier from 2.54 to 2.84 eV, a spread of 11% of r²SCAN's value."}, "rates": {"about": "Each is log₁₀ of a rate in s⁻¹, as ν exp(−E/kT) with that functional's energy. ν is 5.9 THz, the frequency in a sine-shaped well of the limiting hop's r²SCAN height, length and mass. That leaves out the entropy and the number of equivalent hops, which can add two or more decades, and an error of 0.1 eV is 0.75 decades at 400 °C.", "one pair's passages over the highest saddle": {"100 °C": {"r²SCAN": -25.6, "PBEsol": -24.8, "RPBE": -21.6, "optB86b-vdW": -23.5}, "400 °C": {"r²SCAN": -8.5, "PBEsol": -8.1, "RPBE": -6.3, "optB86b-vdW": -7.3}, "800 °C": {"r²SCAN": -0.6, "PBEsol": -0.3, "RPBE": 0.8, "optB86b-vdW": 0.1}}}, "the lowest form, in r²SCAN": {"form": "The guest is on a site of Al, 0.04 Å from its centre. Empty site: Al (5.1 Å from the guest).", "guest's nearest atoms' distances, Å": {"Rh": [2.56, 2.59, 2.59, 2.59, 2.6, 2.61, 2.61, 2.63], "Al": [2.97, 2.97, 2.97, 3.01, 3.01, 3.01]}, "guest's Bader charge, e": 1.54, "guest's Bader volume, Å³": 8.6, "guest's moment, μB": 0.0, "relaxation volume, Å³": -3.1, "atoms around the guest (x y z from it, Å)": "Rh 1.48 -1.48 1.48; Rh 1.48 1.52 1.48; Rh 1.48 -1.48 -1.52; Rh -1.52 -1.48 1.48; Rh 1.48 1.52 -1.52; Rh -1.52 -1.48 -1.52; Rh -1.52 1.52 1.48; Rh -1.52 1.52 -1.52; Al -0.01 0.01 2.97; Al 2.97 0.01 -0.01; Al -0.01 -2.97 -0.01; Al -0.02 0.02 -3.01; Al -0.02 3.01 -0.02; Al -3.01 0.02 -0.02"}, "the highest saddle, in r²SCAN": {"on a hop in which": "the guest moves 2.82 Å", "guest's nearest atoms' distances, Å": {"Rh": [2.32, 2.32, 2.35, 2.36]}, "guest's Bader charge, e": 1.49, "guest's Bader volume, Å³": 10.1, "guest's moment, μB": 0.0, "relaxation volume, Å³": 2.7, "atoms around the guest (x y z from it, Å)": "Rh -1.69 0.00 1.58; Rh 1.71 0.00 1.57; Rh -1.63 0.00 -1.70; Rh 1.65 0.00 -1.68; Al 0.01 -1.46 2.88; Al 0.01 1.46 2.88; Al -2.96 1.49 -0.06; Al -2.96 -1.49 -0.06; Al 2.99 1.49 -0.07; Al 2.99 -1.49 -0.07; Al 0.01 -1.48 -3.02; Al 0.01 1.48 -3.02"}, "path": {"about": "Energies here are r²SCAN's with the quicker settings, over form A, which is the lowest with the final ones. These hops can be repeated without end, and each round advances the guest by 1.72 Å along [1 1 -1] on average.", "forms": {"A": {"energy, eV": 0.0, "form": "The guest is on a site of Al, 0.04 Å from its centre. Empty site: Al (5.1 Å from the guest)."}, "B": {"energy, eV": 0.04, "form": "The guest is on a site of Al, 0.03 Å from its centre. Empty site: Al (4.2 Å from the guest)."}, "C": {"energy, eV": 0.1, "form": "The guest is on a site of Al, 0.08 Å from its centre. Empty site: Al (2.9 Å from the guest)."}}, "hops": [{"from": "A", "to": "B", "in which": "an atom of Al moves 2.88 Å", "top, eV": 2.26}, {"from": "B", "to": "C", "in which": "an atom of Al moves 2.87 Å", "top, eV": 2.18}, {"from": "C", "to": "C", "in which": "the guest moves 2.82 Å", "top, eV": 2.81}, {"from": "C", "to": "B", "in which": "an atom of Al moves 2.87 Å", "top, eV": 2.18}, {"from": "B", "to": "A", "in which": "an atom of Al moves 2.88 Å", "top, eV": 2.26}]}, "run_times": ["r²SCAN relaxation of the perfect supercell, in our DFT code (108 atoms): 87 s on 16 vCPUs (AMD EPYC).", "r²SCAN single points at the full cutoff, on the fine mesh with a search for lower electronic states, and on the coarse mesh, in our DFT code, 6 runs (107 to 108 atoms): 44 to 60 s each on one H100.", "single points in PBEsol, RPBE, optB86b-vdW, in our DFT code, 4 runs (107 to 108 atoms): 9 to 19 s each on one H100.", "relaxations of a reference crystal or molecule in each functional, in our DFT code, 8 runs (1 to 2 atoms): 5 to 16 s each on 8 vCPUs (AMD EPYC).", "a search for forms and paths with the learned potential PET-OMat-S 1.0, which only proposes structures (107 atoms): 400 s on 8 vCPUs (AMD EPYC).", "a stretch of the search for the lowest path, which is many r²SCAN relaxations and elastic bands, in our DFT code (107 atoms): 80 s on one H100.", "a search for single sites' forms with the learned potential PET-OMat-S 1.0, which only proposes structures, 2 runs (107 to 108 atoms): 37 to 154 s each on 4 vCPUs (Intel Xeon).", "r²SCAN relaxations of one site, in our DFT code, 2 runs (107 to 108 atoms): 57 to 100 s each on 8 vCPUs (AMD EPYC)."]}